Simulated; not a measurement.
{"material": "amorphous Si₆₉Y₂₃B₈ oxide", "family": "silicate glasses and oxynitrides", "design": {"base": "Si", "second": "B", "second_percent": 8, "third": "Y", "third_percent": 23, "fourth": null, "fourth_percent": 0, "nitrogen": 0}, "nominal_atomic_percent": {"B": 2.81, "O": 64.85, "Si": 24.25, "Y": 8.08}, "method": "The learned potential PET-MAD-S 1.6 cooled 6 melts of about 99 atoms (starting temperature 4200 to 4500 K) at 120 K/ps, with its pressure corrected to DFT's, to 45% of their starting temperature, and then to 300 K in a few ps. r²SCAN+rVV10 then relaxed each glass's atoms and volume at 0 K. Springs kept the hot anions from pairing. So fast a quench leaves more disorder than a real glass has, and the composition may really crystallise or unmix. VASP then calculated the cells in r²SCAN+rVV10 at one k-point, without spin. A cell counts as relaxed if no force is over 0.15 eV/Å. A learned potential proposes how the ions follow a strain or a field, and directions in which it slides are pinned. That can leave one cell's modulus a fifth too high. The moduli are Voigt's averages, an upper bound. Neighbours are counted within 1.32 times the cation's usual distance to its three nearest anions, and their means are over the cations. The mean bond length averages each kind of bond's median. The formation energy is from the elements' crystals and molecules, whose runs had their own cutoff and k-meshes, with no correction. The electrons' responses are plain r²SCAN's. The spectrum is of independent electrons on a finer mesh, with the empty bands raised by HSE06's shift. Tauc's line is fitted where α is 30,000 to 200,000 per cm, and no gap is given where it ends well below the cells' lowest transitions. The index is at 633 nm, from ε∞ in a finite field, with that spectrum's dispersion.", "check_against_measurements": {"summary": "Against measurements on dense films and bulk glasses of oxides and oxynitrides, this method's mean error, and its root-mean-square error in a change, were: density 1% low and 5% (45 cases); Young's modulus 18% low and 21% (29 cases); index 1% high and 3% (34 cases); dielectric constant κ 3% low and 37% (76 cases); Tauc gap 13% low and 23% (31 cases, and 1 with no value). Over amorphous materials of all sorts, they were 1% high and 2% for 50 bond lengths, and 1% high and 13% for 53 coordination numbers. No formation energy or thermal conductivity was compared.", "properties": {"density": {"bar": "met", "least_change_taken_as_resolved": "12%"}, "Young's modulus": {"bar": "missed, with an error in a change of 21% (23% among films), against a bar of 11% and 64% for predicting no change", "least_change_taken_as_resolved": "26%"}, "refractive index": {"bar": "missed, with an error in a change of 4.1% among films, against a bar of 3.5% and 19% for predicting no change", "least_change_taken_as_resolved": "7%"}, "dielectric constant κ": {"bar": "missed, with an error in a change of 37% (45% among films), against a bar of 15% and 90% for predicting no change", "least_change_taken_as_resolved": "57%"}, "Tauc gap": {"bar": "missed, with an error in a change of 23%, against a bar of 9% and 39% for predicting no change", "least_change_taken_as_resolved": "26%"}, "mean bond length": {"bar": "missed, with an error in a change of 2.7% among films, against a bar of 2% and 22% for predicting no change", "least_change_taken_as_resolved": "4%"}, "mean coordination number": {"bar": "missed, with an error in a change of 13% (15% among films), against a bar of 10% and 69% for predicting no change", "least_change_taken_as_resolved": "17%"}}}, "caution": "Some of these results are doubtful; see the notes after them.", "density_g_per_cm3": {"mean": 2.986, "standard_error": 0.028, "cells": 6}, "youngs_modulus_gpa": {"mean": 68.283, "standard_error": 4.046, "cells": 6}, "refractive_index": {"mean": 1.603, "standard_error": 0.006, "cells": 4}, "static_dielectric_constant": {"mean": 6.85, "standard_error": 0.239, "cells": 4}, "tauc_gap_ev": {"mean": 6.736, "standard_error": 0.036, "cells": 4}, "mean_coordination": {"mean": 4.375, "standard_error": 0.036, "cells": 6}, "mean_bond_length_angstrom": {"mean": 1.825, "standard_error": 0.008, "cells": 6}, "formation_energy_ev_per_atom": {"mean": -3.127, "standard_error": 0.01, "cells": 6}, "reuss_lower_bound_on_youngs_modulus_gpa": 54.564, "neighbours": {"B": {"O": {"number": 2.875, "median_distance_angstrom": 1.368}}, "O": {"B": {"number": 0.12, "median_distance_angstrom": 1.368}, "Si": {"number": 1.5, "median_distance_angstrom": 1.624}, "Y": {"number": 0.75, "median_distance_angstrom": 2.299}}, "Si": {"O": {"number": 4.0, "median_distance_angstrom": 1.624}}, "Y": {"O": {"number": 6.0, "median_distance_angstrom": 2.299}}}, "spectrum": {"note": "Near and below the gap it includes the defect states that so fast a quench leaves.", "photon_energy_ev": [5.7, 6.2, 6.7, 7.2, 7.7, 8.2, 8.7, 9.2, 9.7], "epsilon_2": [0.0, 0.009, 0.042, 0.12, 0.376, 0.787, 1.278, 1.738, 1.936]}, "notes_on_the_results": {"known_limit": "Over the 6 cells of amorphous Si₆₉Y₂₃B₈ oxide, 4 of the 16 B atoms have only two neighbours. The learned potential's fast quench often leaves such atoms, so boron's coordination here, and the properties that depend on it, needn't be a real glass's.", "remarks": ["HSE06's highest filled and lowest empty levels at Γ, which may be a defect's, lie 6.19, 5.36, 6.16, 6.14 eV apart in the cells. It puts the six levels on each side of the gap 1.18 eV further apart, on average, than r²SCAN does.", "Tauc's line is fitted to the cells' mean r²SCAN spectrum of independent electrons, raised by that much, where α is 30,000 to 200,000 cm⁻¹. α first reaches 10,000 cm⁻¹ at 6.80 eV and 100,000 cm⁻¹ at 7.95 eV.", "The cells' own indices are 1.620, 1.600, 1.594, 1.598, and those cells' mean density is 2.980 g/cm³."]}, "run_times": ["melt and quench on the learned potential PET-MAD-S 1.6 (with VASP's single points, to correct its pressure), 6 runs (97 to 102 atoms): 6,113 to 8,130 s each on 4 vCPUs (AMD EPYC).", "r²SCAN+rVV10 relaxation in VASP, 6 runs (97 to 102 atoms): 260 to 1,293 s each on 16 vCPUs (AMD EPYC, Intel Xeon).", "r²SCAN response to a field in VASP, 4 runs (97 to 102 atoms): 1,037 to 1,711 s each on 16 vCPUs (AMD EPYC, Intel Xeon).", "r²SCAN+rVV10 force constants in VASP, 4 runs (97 to 102 atoms): 402 to 769 s each on 16 vCPUs (AMD EPYC, Intel Xeon).", "r²SCAN+rVV10 elastic constants in VASP, 6 runs (97 to 102 atoms): 859 to 1,279 s each on 16 vCPUs (AMD EPYC, Intel Xeon).", "HSE06 levels in VASP, 4 runs (97 to 102 atoms): 126 to 238 s each on 16 vCPUs (AMD EPYC, Intel Xeon).", "r²SCAN optical spectrum in VASP, 4 runs (97 to 102 atoms): 423 to 617 s each on 16 vCPUs (AMD EPYC, Intel Xeon).", "r²SCAN response to a field in VASP (again, by damped steps, as the Born charges had missed their sum rule) (97 atoms): 1,401 s on 16 vCPUs (Intel Xeon)."]}